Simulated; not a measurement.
{"formula": "Rb2TlNpSe4", "space_group": "P2/m", "property": "Mössbauer parameters", "of": {"nucleus": "237Np"}, "method": {"name": "r²SCAN+rVV10", "program": "dft", "known_error": "In our tests its isomer shifts missed 6 measured ones by 6 mm/s on average, of a range of 92."}, "notes": ["The parameters are for atoms at rest. They are calculated with harder PAW data than usual. Velocities are for the γ ray of 59.54 keV. The coupling is eQVzz, for the ground level's tabulated quadrupole moment Q of +3886 mb (Stone, IAEA, INDC(NDS)-0833, 2021).", "The isomer shift is against NpAl₂, from the density at the nucleus by a straight line that is fitted to the measured shifts of 6 sites. So few sites, of which only one is in a metal, make the known error itself unsure. The one of Np(VI) was missed by 16 mm/s when it was left out of the fit. We haven't compared this nucleus's calculated couplings with measured ones.", "Spin–orbit coupling is left out, which can move the gradients at and beside Tl and Np. In our tests it moved some heavy elements' by next to nothing, and Bi's in Bi₂Se₃ by over half.", "The gradients are those of the magnetic state, whose order, uneven filling of the orbitals or slight distortion can give a site a gradient or an asymmetry that the structure's symmetry forbids.", "The remaining notes are on the crystal's structure and ground state.", "A partly filled 5f shell has several states in r²SCAN, and a calculation can end in one that is up to 0.1 eV per atom above the lowest, with another gap and another ranking of the magnetic orders.", "The ground state's moments on neptunium are the spins alone, without the orbital moments that spin–orbit coupling brings. The real moments on neptunium, and their order, may be quite different, or they may vanish.", "r²SCAN puts the filled 5f levels of neptunium too high and the empty ones too low, which can close a gap.", "r²SCAN+rVV10 can give a metal moments that are too large, or that the real one lacks, and can choose the wrong order."], "structure": {"cell": {"a": 7.609, "b": 4.227, "c": 8.208, "beta": 107.58}, "sites": [["Rb", "1a", 0, 0, 0], ["Rb", "1e", 0.5, 0.5, 0], ["Tl", "1f", 0, 0.5, 0.5], ["Np", "1g", 0.5, 0, 0.5], ["Se", "2m", 0.2396, 0, 0.6942], ["Se", "2n", 0.278, 0.5, 0.2985]], "relaxed_in": "r²SCAN+rVV10", "starting_structure": "a calculated one from the Alexandria database"}, "values": {"sites": {"Np": {"isomer_shift_mm_per_s": 6, "quadrupole_coupling_mm_per_s": null}}}, "ground_state": {"method": "r²SCAN+rVV10", "program": "dft", "energy_above_hull_meV_per_atom": 54, "magnetic_order": "antiferromagnetic"}, "notes_on_the_results": {"notes": ["At Np the calculation gives a quadrupole coupling eQVzz of +15.78 mm/s, from Vzz = +8.06 at 48° to its shortest bond (to Se) and η = 0.42, with Vzz in 10²¹ V/m².", "No quadrupole coupling is given as a value, since the f shell may be partly filled, and this calculation can't be relied on for which of its orbitals are filled.", "No hyperfine field is given, since at Np it usually comes mostly from the 5f electrons' orbital moment, which needs spin–orbit coupling.", "The remaining notes are on the crystal's structure and ground state.", "Spin–orbit coupling takes the ground state's density of states at the Fermi level from 0.24 to 0.30 per eV per atom."]}, "run_times": {"this_property": ["r²SCAN+rVV10 single point with electric field gradients (16 atoms, 378 k-points, spin-polarised, 800 eV cutoff): 8.3 min on 32 vCPUs (Intel Xeon).", "r²SCAN+rVV10 single point with electric field gradients (16 atoms, 180 k-points, spin-polarised, 800 eV cutoff): 8.1 min on 16 vCPUs (Intel Xeon).", "Together these used 6.6 vCPU-hours."]}}